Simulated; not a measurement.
{"formula": "Ru2Rh", "space_group": "C2/m", "property": "optical response and colour of a metal", "method": {"name": "r²SCAN", "program": "dft", "known_error": "In our tests on 21 metals, its reflectance near 633 nm missed the measured one by 4 percentage points in the median, but by 19 to 28 in copper, TiN and AuAl₂, and in an earlier test by 38 in VN."}, "notes": ["The spectrum is that of independent particles, without local fields or spin–orbit coupling. The free electrons' damping isn't calculated, but taken as 0.1 eV. The transitions between bands are smeared by 0.1 eV, and their lifetimes, which would smooth peaks and dips, are left out.", "A reflectance is a flat surface's at normal incidence, and the colour is that of its mirror reflection in daylight. They and ε are means over polarisations. The film is free-standing and has that mean ε, and the sunlight is AM1.5G. The sphere is far smaller than the wavelength, and a value for a range is a mean over photon energy. The dip is the lowest clear local minimum from 390 to 750 nm, and its place is only rough.", "The lowest plasmon is taken as the first energy at which ε₁ rises through zero with an ε₂ under 2, or under 5 if that zero is sharp. The strongest peak of energy loss can lie far higher. Over 8 eV ε₁ often grazes zero, so the plasmon can be many eV wide, and another zero could have counted. Its energy hasn't been tested against measurement."], "caution": "The crystal's structure or ground state is in some doubt; see the notes after the results.", "values": {"unscreened_plasma_energy_of_free_electrons_eV": 7.25, "least_unscreened_plasma_energy_over_polarisations_eV": 6.24, "polarisation_of_plasmon_and_onset": "in the direction in which the crystal conducts best", "lowest_plasmon_eV": 10.3, "interband_onset_eV": null, "reflectance_percent": {"450 nm": 73, "550 nm": 73, "633 nm": 71, "650 nm": 71}, "permittivity_at_633_nm": {"ε1": -6.9, "ε2": 52}, "dip_in_reflectance": {"wavelength_nm": 640, "reflectance_percent": 71}, "interband_ε2": {"0.5 eV": 122, "0.75 eV": 91, "1 eV": 67, "1.25 eV": 55, "1.5 eV": 53, "2 eV": 52, "3 eV": 32, "5 eV": 7.1}, "plasmonic_quality_−ε1/ε2_at_633_nm": 0.13, "colour_CIELAB": {"L*": 88, "a*": -2, "b*": -1, "C*": 2}, "sunlight_absorbed_by_an_opaque_piece_percent": 25, "daylight_through_a_10_nm_film_percent": 6, "width_of_hyperbolic_range_eV": 0.0, "absorption_of_a_small_sphere_in_water_um2_per_um3": {"400 to 700 nm": 5.6, "700 to 1350 nm": 2.3}, "mean_interband_ε2_from_800_to_2500_nm": 74}, "structure": {"cell": {"a": 9.766, "b": 2.703, "c": 6.345, "beta": 103.64}, "sites": [["Ru", "4i", 0.1419, 0, 0.0293], ["Ru", "4i", 0.1975, 0, 0.6416], ["Rh", "4i", 0.4729, 0, 0.6958]], "relaxed_in": "r²SCAN", "starting_structure": "a calculated one from the Alexandria database"}, "ground_state": {"method": "r²SCAN", "program": "dft", "energy_above_hull_meV_per_atom": 14, "magnetic_order": "none"}, "notes_on_the_results": {"notes": ["The free electrons' plasma energy is 7.25 eV (7.9 along b, 7.6 at 24° from a and 6.2 at 38° from c). The plasmon is given for light polarised in the direction in which the crystal conducts best. That polarisation's ε₁ first rises through zero at 1.50 eV, but with an ε₂ of 52 that is too damped to count as a plasmon. The lowest zero that is sharp, or has little loss, is the plasmon at 10.30 eV.", "For light polarised in the direction in which the crystal conducts best, the ε₂ of the transitions between bands is already over 1 at 0.3 eV, the lowest energy that is looked at, so no onset is given. A clear window, in which it stays under 1 just above the plasmon, is looked for only where the plasmon lies under 5 eV.", "At 633 nm, by axis, ε is −22 + 42i at 27° from a, −1.3 + 56i at 41° from c and 2.4 + 57i along b. Depending on the polarisation, the reflectance runs from 68 to 74%, a contrast of 6 points.", "The absorption of a small sphere of it in water has no strong, clear peak between 0.5 and 5 eV, but rises to 35 μm² per μm³ by 5 eV. The sphere's plasmon needs ε₁ near −3.5 and a small ε₂.", "From 1.51 eV to 2.04 eV, ε₁ is negative for one polarisation and positive for another. But to count as hyperbolic it has to be larger in size than ε₂ in both, and no such range is 0.05 eV wide. Within that stretch it comes nearest at 1.84 eV, where ε is −26 + 44i at 28° from a and 3.1 + 54i along b.", "The remaining notes are on the crystal's structure and ground state.", "The crystal lies 14 meV per atom above another structure of this formula, one from Alexandria in space group Cmcm."]}, "run_times": {"this_property": ["r²SCAN single point with independent-particle optics (6 atoms, 768 k-points, 384-point k-mesh for the optics, 108 bands, k·p interpolation between the k-points): 4.7 min on 4 vCPUs (Intel Xeon)."]}}